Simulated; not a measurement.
{"what": "Modifying a surface, as before an etch: added N, on bare Al(110)", "coverage": "12 N atoms in the cell, which is 13.3 per nm², or 3/2 for each (1×1) cell of the unreconstructed face", "series": "The coverage changes, through 1, 2, 4, 6, 8, 12 and 16 in the cell.", "method": "Plane-wave PAW DFT in our DFT code, with a smooth cutoff centred on 570 eV, a shifted 3×4 mesh, a dipole correction, and Gaussian smearing of 0.2 eV, extrapolated to zero. Slabs and gases were relaxed in r²SCAN+rVV10. RPBE and rev-vdW-DF2 are single points on the r²SCAN+rVV10 structures and lattice, and of those only rev-vdW-DF2 has dispersion. The cell keeps the untreated lattice, so a modified layer can be strained. Energies have no zero-point, thermal or spin–orbit terms, and none is a barrier. Each slab's energy had a search for lower electronic states, spin-polarised ones included. Each gas is the lowest of a few shapes, in each functional's own lowest spin, which needn't be the measured ground state.", "starting_surface": "Al₆₄, over 90.0 Å². The slab was cut from the bulk crystal, with 8 atomic layers. The lowest 3 are held at the bulk's places.", "search": "Basin hopping with short anneals, on the learned potentials PET-MAD-XS and PET-MAD-S (1.6), which have no spin, tried 12,844 structures, with the added atoms on the surface, in its bonds and beneath it. From the lowest, 200 more were tried on another learned potential. The lowest structures at a neighbouring coverage (after a further search) and with other added elements were also tried here, first on a learned potential. The surface's own atoms could move, but none was added or lost. A structure didn't count if a molecule had come off, if two like added atoms had bonded, if one lay among the held atoms, or if it stood over 6 Å above the starting top. DFT calculated 19 of them and relaxed 4, with PET-MAD-S choosing the optimiser's steps. DFT ranked them without spin, apart from the few that had a search for lower states. The lowest in this cell needn't be the real surface's form, nor one that it can reach.", "known_errors": "This kind's check against measurements passed for structures, and missed for energies and levels. In r²SCAN+rVV10, 25 bond lengths of adatoms on metals, Si and Ge were off by a mean 1.3% (0.03 Å), and the commonest site was right in all 30 layers, though for I on Ni(100) the lowest structure was a rebuilt one, and not the measured overlayer. It overbound H, O, Cl and I on metals by a mean 12% of the bond to the free atom (0.41 eV in 14 cases, against a mark of 8%), and by 28% in the four with a halogen. On those 14, rev-vdW-DF2 erred by 12% and RPBE by 5%. They take the lowest calculated coverage, which can be below the measured one. In r²SCAN+rVV10, eight changes of a work function, ionisation energy or electron affinity were off by a mean 38% (0.51 eV, against a mark of 25%), and 11 of 12 measured signs were right. The largest error was 87% (2.6 eV), for O on diamond, where the search found a rebuilt layer that the real surface needn't have. Against nine measured enthalpies of reactions among main-group gases, the bare electronic energies were off by a mean 2% (0.16 eV) in r²SCAN+rVV10, 8% in RPBE, 5% in rev-vdW-DF2 and 2% in HSE06. Against four of tungsten's fluorides, which also lack spin–orbit coupling, r²SCAN+rVV10 overbound by a mean 7% (0.9 eV). Removal energies haven't been checked against measurements, and aren't etch rates. They can jump by several eV between coverages, with how well the hole heals. Of about 1,600 whose remaining atoms another calculation also reached, a fifth were over 10% lower with the rest in its lowest known form. RPBE's removal energies can be far below the others'. In one test each on Si, TiN and HfO₂, relaxing the slabs in RPBE at its own volume raised them by 1, 5 and 19% (up to 0.65 eV), which closed under a fifth of that difference. A second search, twice as hard and from another seed, ended over 0.05 eV a cell above or below the first in 3 of 78 plain overlayers, and in 33 of 76 rebuilt layers. Those 33 differed by a median 3% of the mean reaction energy (0.04 eV), and four by over 10%. On the same structures and one k-point, VASP differed from our DFT code by a mean 0.7% in both 173 reaction energies (0.01 eV) and 100 removal energies (0.03 eV). Lower structures can still have been missed. A rebuilt layer's shift of levels depends on the structure that its search ended in, which all the methods share. In 76 such layers a second search moved it by a mean 22% (0.24 eV) in r²SCAN+rVV10, and by up to 2 eV, with a change of sign. It moved 78 plain overlayers' shifts by a mean 4%, and seven of those by 0.05 to 0.5 eV.", "lowest_structure_in_r²SCAN+rVV10": "Back bonds broken in the cell: 36. Added atoms that lie beneath a neighbour: 4. Atoms other than H, N, O, S and halogens that lie over 1.2 Å from the starting places that they best match: 9 Al (up to 2.8 Å; 3 lifted by over 1.5 Å, and at most 2.4). With so many moved, another matching of the atoms could give far fewer broken and new bonds. New bonds among the surface's own atoms: 3 Al–Al.", "reaction_energies_eV (negative is downhill)": [{"reaction": "1/2 N₂(g) → N(surface)", "mean_from_the_starting_surface": {"r²SCAN+rVV10": -2.35, "RPBE": -1.63, "rev-vdW-DF2": -2.2}, "methods_on_its_sign": "they agree", "mean_from_8_to_12_in_the_cell": {"r²SCAN+rVV10": -3.03, "RPBE": -2.13, "rev-vdW-DF2": -2.72}}, {"reaction": "N(g) → N(surface)", "mean_from_the_starting_surface": {"r²SCAN+rVV10": -7.14, "RPBE": -6.68, "rev-vdW-DF2": -7.35}, "methods_on_its_sign": "they agree"}, {"reaction": "NH₃(g) → N(surface) + 3/2 H₂(g)", "mean_from_the_starting_surface": {"r²SCAN+rVV10": -1.35, "RPBE": -0.82, "rev-vdW-DF2": -1.35}, "methods_on_its_sign": "they agree"}], "taking_off_an_atom": {"about": "The energy to take one atom of the surface into the gas, alone or with ligands from within 5 Å. PET-MAD-S ranked up to 12 unlike atoms that have enough within that reach, mostly with only their own and the nearest others, and DFT relaxed what the easiest of those left behind. That had no further search, so each value is an upper bound on its reaction's energy in this cell. A lone atom was taken from a modified site. Bonds and moves are net changes, since a like atom can drop into the hole. Only these products were tried.", "from_this_surface": [{"leaves_as": "Al(g)", "its_unpaired_electrons_in_r²SCAN+rVV10": 1, "energy_eV": {"r²SCAN+rVV10": 3.77, "RPBE": 3.14, "rev-vdW-DF2": 3.4}, "methods_on_the_sign": "they agree", "bonds_cut": {"Al–Al": 9, "Al–N": 1}, "net_bonds_gained_by_the_rest": {"Al–Al": -1}, "atoms_tried": 12, "largest_move_of_the_rest_Å": 0.77}], "from_the_starting_surface": [{"leaves_as": "Al(g)", "its_unpaired_electrons_in_r²SCAN+rVV10": 1, "energy_eV": {"r²SCAN+rVV10": 3.92, "RPBE": 3.27, "rev-vdW-DF2": 3.48}, "methods_on_the_sign": "they agree", "bonds_cut": {"Al–Al": 7}, "atoms_tried": 3, "largest_move_of_the_rest_Å": 0.09}]}, "the_modified_layer": {"about": "All in r²SCAN+rVV10, as means over each group. For the surface's own atoms, two numbers are the values before and after the modification. Bonds are judged by distance. A back bond joins two of the starting surface's atoms, other than H and terminal groups, and counts as broken once it's 25% longer or another atom has gone into it. ICOHP (more negative for a stronger covalent bond, and not a bond energy) and the bond order ICOBI come from our DFT code's own, still provisional projection, and compare only between bonds of the same elements. Bader's charges are left out where their basins are in doubt. Löwdin's depend on the projection, and show only trends.", "added_atoms": [{"atoms": "5 N, bonded to 3 Al", "height_over_those_Å": 0.39, "Bader_charge_e": -2.46, "Löwdin_charge_e": -1.06, "N–Al": {"length_Å": 1.802, "range_Å": [1.78, 1.83], "ICOHP_eV": -6.75, "ICOBI": 0.82}}, {"atoms": "4 N, bonded to 4 Al, with at least one of those over 0.6 Å above it", "height_over_those_Å": 0.23, "Bader_charge_e": -2.57, "Löwdin_charge_e": -1.03, "N–Al": {"length_Å": 1.901, "range_Å": [1.83, 2.06], "ICOHP_eV": -5.26, "ICOBI": 0.59}}, {"atoms": "3 N, bonded to 4 Al", "height_over_those_Å": 0.41, "Bader_charge_e": -2.59, "Löwdin_charge_e": -1.03, "N–Al": {"length_Å": 1.906, "range_Å": [1.83, 2.16], "ICOHP_eV": -5.31, "ICOBI": 0.6}}], "lowest_and_highest_added_atom_over_the_starting_top_Å": [-1.73, 1.52], "mean_distance_to_the_nearest_like_added_atom_Å": {"N": 2.98}, "the_surface's_atoms": [{"atoms": "5 Al, bonded to 1 N of the added atoms", "rise_Å": -0.11, "Bader_charge_e": [0.06, null], "change_of_Löwdin_charge_e": 0.15, "back_bonds_an_atom": {"before": 11.2, "kept": 9.0, "broken": 2.2}, "kept_back_bonds": {"to": "Al", "length_Å": [2.822, 2.817], "ICOHP_eV": [-1.74, -1.83], "ICOBI": [0.248, 0.252]}}, {"atoms": "2 Al, bonded to 2 N of the added atoms", "rise_Å": 0.23, "Bader_charge_e": [0.03, 1.21], "change_of_Löwdin_charge_e": 0.52, "back_bonds_an_atom": {"before": 11.5, "kept": 6.5, "broken": 5.0, "new": {"Al": 1.5}}, "kept_back_bonds": {"to": "Al", "length_Å": [2.821, 2.891], "ICOHP_eV": [-1.72, -1.27], "ICOBI": [0.247, 0.155]}}, {"atoms": "7 Al, bonded to 3 N of the added atoms", "rise_Å": 0.64, "Bader_charge_e": [-0.07, 2.38], "change_of_Löwdin_charge_e": 1.03, "back_bonds_an_atom": {"before": 7.0, "kept": 5.1, "broken": 1.9, "new": {"Al": 0.1}}, "kept_back_bonds": {"to": "Al", "length_Å": [2.793, 3.006], "ICOHP_eV": [-2.27, -0.75], "ICOBI": [0.381, 0.076]}}, {"atoms": "3 lifted Al, bonded to 3 N of the added atoms", "rise_Å": 2.05, "Bader_charge_e": [0.07, 2.42], "change_of_Löwdin_charge_e": 1.09, "back_bonds_an_atom": {"before": 11.0, "kept": 4.7, "broken": 6.3}, "kept_back_bonds": {"to": "Al", "length_Å": [2.796, 3.02], "ICOHP_eV": [-1.96, -0.7], "ICOBI": [0.299, 0.068]}}, {"atoms": "1 Al, bonded to 4 N of the added atoms", "rise_Å": 0.19, "Bader_charge_e": [-0.07, 2.5], "change_of_Löwdin_charge_e": 1.08, "back_bonds_an_atom": {"before": 7.0, "kept": 4.0, "broken": 3.0}, "kept_back_bonds": {"to": "Al", "length_Å": [2.788, 2.872], "ICOHP_eV": [-2.15, -0.64], "ICOBI": [0.364, 0.048]}}], "broken_back_bonds_in_the_cell": 36}, "levels_eV": {"work_function_before_and_after": {"r²SCAN+rVV10": [4.18, 3.25], "RPBE": [4.03, 3.11], "rev-vdW-DF2": [4.26, 3.49]}, "its_change": {"r²SCAN+rVV10": -0.93, "RPBE": -0.91, "rev-vdW-DF2": -0.77}}, "other_structures": {"others_that_r²SCAN+rVV10_relaxed_to_within_0.01_to_0.2_eV_a_cell": 2}, "structure": {"about": "Relaxed in r²SCAN+rVV10, in Cartesian Å, and without its 32 deepest atoms.", "cell": [[11.281, 0.0, 0.0], [0.0, 7.977, 0.0], [0.0, 0.0, 29.0]], "added": ["N 8.45 7.82 13.34", "N 0.33 7.19 13.02", "N 5.32 0.54 12.95", "N 4.34 3.53 12.78", "N 1.25 4.21 12.77", "N 7.39 2.71 12.50", "N 9.54 5.09 12.31", "N 10.43 2.03 12.19", "N 6.46 5.74 12.14", "N 2.29 1.36 11.99", "N 3.26 6.35 11.96", "N 3.91 0.24 10.08"], "others": ["Al 9.87 6.73 13.08", "Al 6.74 7.41 12.87", "Al 5.63 2.30 12.85", "Al 8.76 1.51 12.74", "Al 1.60 5.95 12.66", "Al 2.63 3.10 12.45", "Al 0.55 0.76 12.11", "Al 10.93 3.84 12.06", "Al 7.83 4.45 12.03", "Al 3.81 0.17 12.00", "Al 4.69 5.10 11.96", "Al 7.23 2.11 10.43", "Al 9.67 5.83 10.39", "Al 9.99 1.93 10.26", "Al 6.79 6.05 10.21", "Al 2.47 1.44 10.02", "Al 3.08 6.51 9.97", "Al 0.15 7.84 9.28", "Al 8.44 7.96 9.18", "Al 5.53 0.24 9.18", "Al 5.52 3.92 9.15", "Al 11.25 4.02 9.13", "Al 2.79 3.93 9.11", "Al 8.35 4.01 9.00", "Al 1.47 5.99 7.73", "Al 9.90 5.99 7.63", "Al 7.03 1.99 7.61", "Al 1.37 1.96 7.61", "Al 9.89 1.97 7.58", "Al 7.01 5.99 7.55", "Al 4.25 5.91 7.54", "Al 4.17 2.10 7.52"]}, "run_times": ["r²SCAN+rVV10 relaxation of the starting surface in our DFT code, with other functionals' single points (64 atoms): 290 s on 16 vCPUs (AMD EPYC).", "r²SCAN+rVV10 relaxations of a gas in our DFT code, with other functionals' single points, 5 runs (1 to 4 atoms): 29 to 1,029 s each on 8 vCPUs (AMD EPYC, Intel Xeon).", "relaxations with the treatment undone, on the learned potential PET-MAD-S (1.6): 38 s on 32 vCPUs (Intel Xeon).", "r²SCAN+rVV10 relaxations of the surfaces that products leave behind, in our DFT code, with other functionals' single points, 2 runs (63 to 75 atoms): 539 to 589 s each on 32 vCPUs (AMD EPYC, AMD EPYC 9755).", "basin hopping on the learned potentials PET-MAD-XS and PET-MAD-S (1.6), 3 runs (76 atoms): 1,280 to 1,607 s each on 16 vCPUs (AMD EPYC).", "random changes to structures, with no calculation: 5 s on 4 vCPUs (Intel Xeon).", "relaxations with a learned potential, and not DFT, 2 runs (76 atoms): 3 to 26 s each on one shared H100.", "r²SCAN+rVV10 relaxations of a coverage's candidates in our DFT code, with other functionals' single points (76 atoms): 1,388 s on 32 vCPUs (AMD EPYC 9755)."]}